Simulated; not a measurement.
{"formula": "RhIr8", "space_group": "I4/mmm", "property": "Bader charges", "method": {"name": "r²SCAN, with Bader's analysis of the density", "program": "our DFT code", "known_error": "In our tests on over 100 crystals, our DFT code's and VASP's mean charges of an element differed by 0.01 e in the median, and by about 0.3 e at most, in perchlorates, where our DFT code's match a calculation with all the electrons."}, "notes": ["A Bader charge is not an oxidation state: in a salt it's usually smaller, and in an alloy it also counts how the atoms share the space.", "Our own script averages the atoms' charges, and gives any maximum of the density on a bond between two like atoms of a non-metal or metalloid to those atoms.", "Electrons between the atoms, as in an electride, count as an atom's unless the density has a maximum there.", "The values leave out spin–orbit coupling."], "structure": {"cell": {"a": 8.144, "c": 3.839}, "sites": [["Rh", "2a", 0, 0, 0], ["Ir", "8h", 0.3324, 0.3324, 0], ["Ir", "8i", 0.3339, 0, 0]], "relaxed_in": "r²SCAN", "starting_structure": "a calculated one from the Alexandria database"}, "values": {"mean_charges_e": {"Rh": 0.12, "Ir": -0.01}, "mean_basin_volumes_Å3": {"Rh": 12.9, "Ir": 14.3}}, "ground_state": {"method": "r²SCAN", "program": "our DFT code", "energy_above_hull_meV_per_atom": 0, "magnetic_order": "none"}, "run_times": {"this_property": ["Our DFT code, r²SCAN single point with Bader charges (9 atoms, 648 k-points): 26 s on 4 vCPUs (AMD EPYC)."]}}